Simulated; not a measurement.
{"formula": "Mg10PtBi4", "space_group": "I4/m", "property": "effective masses", "method": {"name": "r²SCAN+rVV10 without spin–orbit coupling or phonons, as the bare bands' conductivity masses, averaged over each edge's carriers at 300 K", "program": "The DFT code and BoltzTraP2 26.3.1", "known_error": "In our tests on two lead chalcogenides, of whose gaps spin–orbit coupling takes much, masses without it were about four times the measured ones or more."}, "notes": ["A carrier's mass is the harmonic mean over directions.", "The distance to the next band is the least at one k-point, among the states within 0.1 eV of the edge.", "A density-of-states mass gives the effective density of states at 300 K, and can lie under the conductivity mass where a band isn't parabolic.", "Coordinates of k are in the reciprocal axes of the conventional cell.", "The remaining notes are on the crystal's structure and ground state.", "The ground state's two gaps alone don't show whether spin–orbit coupling has inverted the bands.", "Without spin–orbit coupling, the gap in r²SCAN+rVV10 of a compound of Pb, Bi or Po can be far wider than the real one, as it is in PbTe and Bi₂Te₃.", "With spin–orbit coupling a gap in r²SCAN+rVV10 is usually too narrow, unless the bands are inverted, so it needn't be nearer the real one than the gap without."], "caution": "Some of these results are doubtful; see the notes after them.", "values": {"electron_mass_mₑ": 0.13, "electron_masses_by_direction_mₑ": {"in the ab plane": 0.13, "along c": 0.12}, "electron_density_of_states_mass_mₑ": 0.11, "effective_density_of_conduction_states_at_300_K_per_cm3": 8.9e+17, "conduction_bottom_at": "Γ", "distance_to_the_next_conduction_band_eV": 0.06, "hole_mass_mₑ": 0.33, "hole_masses_by_direction_mₑ": {"in the ab plane": 0.35, "along c": 0.3}, "hole_density_of_states_mass_mₑ": 2.3, "effective_density_of_valence_states_at_300_K_per_cm3": 8.5e+19, "valence_top_at": "near k = (0.42, 0.08, 0.27)", "distance_to_the_next_valence_band_eV": 0.0}, "structure": {"cell": {"a": 10.773, "c": 6.84}, "sites": [["Mg", "4d", 0, 0.5, 0.25], ["Mg", "16i", 0.0894, 0.1776, 0.2209], ["Pt", "2a", 0, 0, 0], ["Bi", "8h", 0.1989, 0.4014, 0]], "relaxed_in": "r²SCAN+rVV10", "starting_structure": "a calculated one from the Alexandria database"}, "ground_state": {"method": "r²SCAN+rVV10", "program": "dft", "energy_above_hull_meV_per_atom": 0, "magnetic_order": "none"}, "notes_on_the_results": {"notes": ["Spin–orbit coupling, which is left out, takes much of HSE06's gap, so the real masses may be far from these, and even several times lighter.", "Spin–orbit coupling may invert these bands, which would make these masses false.", "With spin–orbit coupling the valence top is at Γ, so the holes' masses may differ from these."]}, "run_times": {"this_property": ["r²SCAN+rVV10 single point with band energies, 6 runs (15 atoms, 81 k-points): from 8 s (bands at 28 k-points) to 30 s (bands at 320 k-points) on 16 vCPUs (AMD EPYC), summing to 1.8 min.", "r²SCAN+rVV10 single point with band energies (15 atoms, 81 k-points, bands at 1 k-point): 8 s on 4 vCPUs (AMD EPYC).", "BoltzTraP2, band interpolation and Boltzmann transport (15 atoms, 6 bands, 692 irreducible k-points): 18 s on 4 vCPUs (AMD EPYC).", "Together these used 30 vCPU-minutes."]}}